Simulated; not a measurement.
{"formula": "BaSr5O6", "space_group": "C2/m", "property": "orbital make-up of the electronic states", "method": {"name": "r²SCAN, with Löwdin's projections of the states", "program": "our DFT code", "known_error": "In our tests on 61 crystals, our DFT code and VASP agreed within 0.05 eV on a centre and 1 point on a share nine times in ten, but another choice of orbitals often changes a share by 10 to 60% of itself, and typically moves a centre by 0.1 eV, or by 0.3 for an early metal's d and 0.7 for a metal's p."}, "notes": ["Our DFT code projects the states on free atoms' orbitals, made orthogonal by Löwdin's method, and our own script averages over energy, so counts and shares are approximate.", "A shell's centre is the mean energy of the middle 80% of its filled states, over all its element's atoms, and its marks are the means around their 10% and 90% points. Its count includes its share of the bonds, so a formally empty shell has one too.", "What a shell has below the lowest energy that is counted, as in the 2s bands of N, O and F, is left out, so its count can be short.", "Energies are from the valence-band top, and states are counted down to −12 eV, or −17 for Ba 5p. A shell may have gaps between its marks, so its centre is a mean and needn't be a level. Weight in a distant band can pull a mark far out, and the centre too.", "The shares of the highest filled and the lowest empty state are means over any states that are degenerate with them. Those within 0.3 eV can differ, since a flatter band nearby can outweigh that state.", "The rest of the states lies in shells that aren't named, such as most elements' outer s, or in no orbital, as between the atoms. Most metals' empty p shells aren't projected on, so their neighbours' counts and shares take in part of that weight.", "The empty d shells of Ba and Sr are projected on for the shares, and not for the counts.", "The d shells of Ba and Sr are wide enough to take in part of the neighbours' states, so their weight in the filled states can be too high.", "These states are calculated without spin–orbit coupling, which would split Ba 5p.", "The remaining notes are on the crystal's structure and ground state.", "The gap in r²SCAN is typically 20 to 30% too narrow, by our tests."], "values": {"filled_shells": {"Ba 5p": {"electrons_per_atom": 5.9, "centre_eV": -10.5, "lower_mark_eV": -10.7, "upper_mark_eV": -9.8}, "O 2p": {"electrons_per_atom": 5.4, "centre_eV": -0.82, "lower_mark_eV": -1.5, "upper_mark_eV": -0.3}}, "shares_within_0.3_eV_of_the_valence_band_top_percent": {"O 2p": 88, "Sr 4d": 5, "the rest": 6}, "shares_within_0.3_eV_of_the_conduction_band_bottom_percent": {"Sr 4d": 73, "Ba 5d": 25, "O 2p": 2, "the rest": 1}, "shares_of_the_highest_filled_state_percent": {"O 2p": 92, "Sr 4d": 2, "the rest": 6}, "shares_of_the_lowest_empty_state_percent": {"Sr 4d": 74, "Ba 5d": 25}}, "structure": {"cell": {"a": 6.405, "b": 11.094, "c": 6.397, "beta": 109.5}, "sites": [["Ba", "2a", 0, 0, 0], ["Sr", "2d", 0, 0.5, 0.5], ["Sr", "4g", 0, 0.3335, 0], ["Sr", "4h", 0, 0.1682, 0.5], ["O", "4i", 0.2595, 0, 0.7438], ["O", "8j", 0.2426, 0.3275, 0.7458]], "relaxed_in": "r²SCAN", "starting_structure": "a calculated one from the Alexandria database"}, "ground_state": {"method": "r²SCAN", "program": "our DFT code", "energy_above_hull_meV_per_atom": 16, "magnetic_order": "none"}, "notes_on_the_results": {"notes": ["The highest energy at which Ba 5p holds most of the states is −10.44 eV, and the next band begins 8.35 eV above that."]}, "run_times": {"this_property": ["Our DFT code, r²SCAN single point with density of states, 2 runs (12 atoms, 100 k-points, 1,089-point k-mesh for the density of states): 26 to 28 s each on 16 vCPUs (AMD EPYC).", "Of these, the runs added for the analysis of the shells (methods run: r²SCAN) used 7.5 vCPU-minutes.", "Of these, the runs added for the analysis of the band edges (methods run: r²SCAN) used 6.9 vCPU-minutes.", "A calculation may also rest on runs that weren't added for it."]}}